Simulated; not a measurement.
{"material": "amorphous Al₆₅Si₃₅ oxynitride with 50% N", "nominal_atomic_percent": {"Al": 27.78, "N": 28.63, "O": 28.63, "Si": 14.96}, "how_its_cells_were_made": "The learned potential PET-MAD-S 1.6 cooled 6 melts of about 101 atoms (starting temperature 3400 to 4200 K) at 75 to 93 K/ps, with its pressure corrected to DFT's, to 45% of their starting temperature, and then to 300 K in a few ps. VASP, in r²SCAN+rVV10 without spin, then relaxed each glass's atoms and volume at 0 K. Springs kept the hot anions from pairing. So fast a quench leaves more disorder than a real glass has, and the composition may really crystallise or unmix.", "cells": 6, "density": {"method": "The volume that VASP's r²SCAN+rVV10 gave after the learned potential's quench.", "known_error": "It was 4% from the measured density (root mean square) in 45 oxide glasses and dense films.", "g_per_cm3": 3.02}, "thermal_conductivity": {"method": "Calculated by the harmonic theory of Allen and Feldman, in r²SCAN+rVV10 without spin, by our plane-wave PAW DFT code. That relaxed each cell's atoms again at its volume, to 0.003 eV/Å, and found its force constants by perturbation theory, at 500 eV and Γ. They were interpolated to 4×4×4 wavevectors, with the long-ranged forces of the Born charges. A mode's diffusivity sums its couplings to the others by the heat flux, and we gave that sum's delta function a Gaussian's standard deviation of 1.6 to 1.7 meV, which is four spacings of the lower half of the modes. The modes have Bose–Einstein statistics, and the structure is frozen at every temperature. Anharmonicity, the long free paths of sound waves, any electrons' heat and a film's interfaces are left out.", "known_error": "It usually reads low, and it failed its check on films. For about 55 bulk oxide glasses at room temperature, it gave a median 0.8 of the measured value, and 0.65 to 1.1 for eight in ten. About a quarter of those were measured as diffusivities, which we multiplied by our own heat capacities. For 19 oxide and nitride films the median was 0.8 too, but that range was 0.5 to 1.6, and it predicted the changes between one laboratory's films no better than assuming none. In–Zn and In–Ga–Zn oxides read 0.45 to 0.75, and no oxide of Hf or Zr could be checked. Other temperatures are nearly unchecked, and the cold values can be much lower still, as Si₃N₄'s was at 100 K.", "numerical_tests": "In tests on three to fourteen oxide cells each, other k-points, a higher cutoff or HSE06 moved the value at 300 K by under 2%. Twice the atoms moved Al₂O₃'s by 2%, and SiO₂'s by −1 ± 8%. VASP's force constants, with our own sum, agreed within 3% in two cells.", "cautions": ["Some of these results are doubtful; see the notes after them."], "at_300_k_w_per_m_k": 1.39, "its_standard_error_over_the_cells": 0.02, "by_cell_at_300_k_w_per_m_k": {"1": 1.36, "2": 1.37, "3": 1.46, "4": 1.4, "5": 1.35, "6": 1.38}, "thermal_diffusivity_at_300_k_mm2_per_s": 0.616, "by_temperature_w_per_m_k": {"100 K": 0.522, "150 K": 0.836, "200 K": 1.08, "250 K": 1.25, "300 K": 1.39, "400 K": 1.56, "500 K": 1.66, "600 K": 1.72}, "notes_on_the_results": {"cautions": ["In cells 1, 2, 3, 4 and 6, halving or doubling the Gaussian changes the value at 100 K by 12 to 15%."]}}, "minimum_thermal_conductivity": {"method": "Cahill and Pohl's formula, for comparison, with the speeds of sound from Voigt's averages of VASP's r²SCAN+rVV10 elastic constants. For those a learned potential proposed how the ions follow a strain.", "known_error": "For about 75 oxides and nitrides, the value at 300 K was a median 1.0 times the measured one, and 0.7 to 1.6 for eight in ten. Such cells' Young's moduli average about a fifth under the measured ones, so the speeds are probably a tenth low.", "longitudinal_and_transverse_speeds_km_per_s": [8.8, 4.98], "at_300_k_w_per_m_k": 1.5, "at_high_temperature_w_per_m_k": 2.1}, "thermodynamics": {"method": "Our harmonic sums over the same r²SCAN+rVV10 modes of our DFT code, at constant volume.", "known_error": "They weren't checked against measurements. They leave out anharmonicity, expansion, the glass transition and the configurational entropy.", "heat_capacity_j_per_g_k": {"100 K": 0.198, "150 K": 0.364, "200 K": 0.514, "250 K": 0.641, "300 K": 0.745, "400 K": 0.895, "500 K": 0.99, "600 K": 1.05}, "vibrational_entropy_at_300_k_j_per_k_and_mole_of_atoms": 11.9, "zero_point_energy_mev_per_atom": 99.2}, "vibrations": {"method": "Our sums over the same harmonic r²SCAN+rVV10 modes and Allen–Feldman diffusivities of our DFT code, with the cells pooled. A participation ratio is 1 where all atoms share a mode's energy equally.", "known_error": "They weren't checked against measurements. In four cells of various glasses, VASP's wavenumbers agreed within about 5 cm⁻¹ (root mean square). So small a cell describes the lowest band poorly, and overstates a localised mode's participation ratio.", "columns": ["per cent of the modes", "their mean diffusivity in mm²/s", "per cent of the conductivity at 300 K", "their mean participation ratio at Γ", "per cent of the infrared intensity at Γ, by the Born charges of every cell"], "by_wavenumber_per_cm": {"0 to 100": [1.4, 2.004, 7.6, 0.25, 0.2], "100 to 200": [9.0, 0.879, 20.3, 0.47, 1.3], "200 to 300": [13.8, 0.74, 24.2, 0.47, 2.8], "300 to 400": [14.2, 0.651, 19.7, 0.47, 5.9], "400 to 500": [11.6, 0.54, 11.5, 0.47, 7.9], "500 to 600": [11.0, 0.434, 7.4, 0.41, 10.1], "600 to 700": [10.2, 0.326, 4.2, 0.37, 15.3], "700 to 800": [9.0, 0.234, 2.1, 0.26, 19.0], "800 to 900": [7.6, 0.241, 1.4, 0.21, 17.2], "900 to 1000": [6.2, 0.231, 0.9, 0.15, 9.8], "1000 to 1100": [3.9, 0.21, 0.4, 0.09, 6.3], "1100 to 1200": [1.8, 0.168, 0.1, 0.05, 3.6], "1200 to 1300": [0.3, 0.063, 0.0, 0.03, 0.6]}}, "dielectric_response": {"method": "Perturbation theory in r²SCAN+rVV10 by our DFT code, on a shifted 2×2×2 mesh, with the ions' part from the harmonic modes at Γ. One soft mode can dominate that part in a cell, so these are medians over every cell.", "known_error": "These weren't themselves checked against measurements. In 356 oxide cells both constants were a median 2% above those of a method in VASP, whose static constant erred by about 25% against measured oxides. That one was 1.6 to 1.8 times too high for five of nine films with much La or Zr, and only 0.4 to 0.6 of the four highest measured constants, those of Nb₂O₅, SrTa₂O₆, LaLuO₃ and a bismuth borate.", "electronic_dielectric_constant": 3.42, "static_dielectric_constant": 8.86, "mean_born_charges_e": {"Al": 2.73, "N": -2.3, "O": -1.98, "Si": 3.16}}, "run_times": ["r²SCAN+rVV10 relaxation, perturbation theory with a field and Allen–Feldman sums in our DFT code, 6 runs (98 to 103 atoms): 344 to 435 s each on 16 vCPUs (AMD EPYC)."]}